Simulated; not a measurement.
{"formula": "MnRh4Sn2", "space_group": "R-3m", "property": "Mössbauer parameters", "of": {"nucleus": "119Sn"}, "method": {"name": "r²SCAN", "program": "dft", "known_error": "In our tests its isomer shifts missed 27 measured ones by 0.12 mm/s on average, and its splittings were typically a quarter off, and too large for tin(II)."}, "notes": ["The parameters are for atoms at rest. Velocities are for the γ ray of 23.87 keV. The splitting has the sign of eQVzz, for the excited level's tabulated quadrupole moment Q of −132 mb (Stone, IAEA, INDC(NDS)-0833, 2021).", "The hyperfine field rests on the calculated magnetic order, leaves out its orbital and dipolar parts, and isn't given as a value. At Sb in Pd₂MnSb it was 15% too large (Phys. Rev. C 13, OSTI 7362589).", "The isomer shift is against CaSnO₃ or SnO₂, from the density at the nucleus by a straight line that is fitted to the measured shifts of 27 sites. How well it ranks similar crystals hasn't been tested.", "Spin–orbit coupling is left out, which can move the gradients at and beside Sn. In our tests it moved some heavy elements' by next to nothing, and Bi's in Bi₂Se₃ by over half.", "The gradients are those of the magnetic state, whose order, uneven filling of the orbitals or slight distortion can give a site a gradient or an asymmetry that the structure's symmetry forbids.", "The remaining notes are on the crystal's structure and ground state.", "r²SCAN can give a metal moments that are too large, or that the real one lacks, and can choose the wrong order."], "structure": {"cell": {"a": 4.343, "c": 21.352}, "sites": [["Mn", "3a", 0, 0, 0], ["Rh", "6c", 0, 0, 0.1239], ["Rh", "6c", 0, 0, 0.3738], ["Sn", "6c", 0, 0, 0.2466]], "relaxed_in": "r²SCAN", "starting_structure": "a calculated one from the Alexandria database"}, "values": {"sites": {"Sn": {"isomer_shift_mm_per_s": 1.43, "quadrupole_splitting_mm_per_s": -0.08, "Vzz_1e21_V_per_m2": 1.01, "asymmetry": 0, "Vzz_axis": "along c (towards a neighbouring Rh)", "contact_hyperfine_field_T": null}}}, "ground_state": {"method": "r²SCAN", "program": "dft", "energy_above_hull_meV_per_atom": 71, "magnetic_order": "antiferromagnetic"}, "notes_on_the_results": {"notes": ["At Sn the calculation gives a contact hyperfine field of size 10.1 T.", "By Löwdin's projections, Sn's valence shell holds 1.34 s and 2.75 p electrons, of which the p orbital along the axis of Vzz holds 0.92 electrons, and the two across it 0.92 each on average. These counts move charge from anions to cations, so they compare only between sites with like neighbours, and to about 0.03 electron. In our tests an imbalance of under 0.2 electron followed the gradient poorly. In a few test crystals an s electron was worth about +3.6 mm/s of shift, and a p electron −0.4."]}, "run_times": {"this_property": ["r²SCAN single point with electric field gradients, 2 runs (14 atoms, spin-polarised): 24 s (432 k-points) and 43 s (968 k-points) on 16 vCPUs (AMD EPYC).", "r²SCAN single point (14 atoms, 432 k-points, spin-polarised): 22 s on 16 vCPUs (AMD EPYC).", "Together these used 24 vCPU-minutes."]}}